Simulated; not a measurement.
{"series": "Permittivity and gap: anatase TiO₂, as a (hkl) film at +3% biaxial strain", "what_changes": "the film's plane", "about": "These values are gathered from the members' own records, and the series may have further members that aren't given here. A pair of members is compared in the methods that have both. The methods disagree on it if two put it in opposite orders, each by more than any stated margin, and it's otherwise too close to tell if one is within that margin. Signs are counted likewise. A percentage is null where the mean size is within the margin. Agreement between methods doesn't show that they're right.", "quantities": [{"quantity": "1000 over the static permittivity normal to the film", "methods_and_checks": ["DFT in VASP at 0 K, in small ordered cells, from structures that the learned potential PET-MAD proposed. Each functional has its own relaxations. A ferroelectric cell's permittivity is that of one frozen domain. So a dopant or strain that makes it more polar can lower it here, and yet raise it at room temperature, by bringing the Curie point nearer. No such permittivity has a check against measurements. Of the checks against measurements that bear on such cells, r²SCAN+rVV10 passed 1 and missed 3, as the members' records say."], "members": [{"member": "(001)", "r²SCAN+rVV10": 25.5, "PBEsol": 20.1, "LDA": 35.8}, {"member": "(100)", "r²SCAN+rVV10": 21.9, "PBEsol": 20.9, "LDA": 24.2}, {"member": "(101)", "r²SCAN+rVV10": 22.6, "PBEsol": 21.4, "LDA": 25.1}, {"member": "(112)", "r²SCAN+rVV10": 20.5, "PBEsol": 18.5, "LDA": 23.1}], "agreement": {"margin": 0.4, "all methods": {"on_each_member's_sign": {"agree": 4, "disagree": 0}, "on_each_pair's_order": {"agree": 4, "disagree": 2}}, "PBEsol against r²SCAN+rVV10": {"on_each_member's_sign": {"agree": 4, "disagree": 0}, "on_each_pair's_order": {"agree": 4, "disagree": 2}, "mean_difference": -2.4, "mean_absolute_difference_as_percent_of_the_mean_size": 10.6, "mean_absolute_difference_in_changes_between_members_as_percent_of_their_mean_size": 89.2}, "LDA against r²SCAN+rVV10": {"on_each_member's_sign": {"agree": 4, "disagree": 0}, "on_each_pair's_order": {"agree": 6, "disagree": 0}, "mean_difference": 4.42, "mean_absolute_difference_as_percent_of_the_mean_size": 19.6, "mean_absolute_difference_in_changes_between_members_as_percent_of_their_mean_size": 153.5}}}, {"quantity": "1000 over the mean static permittivity", "methods_and_checks": ["DFT in VASP at 0 K, in small ordered cells, from structures that the learned potential PET-MAD proposed. Each functional has its own relaxations. A ferroelectric cell's permittivity is that of one frozen domain. So a dopant or strain that makes it more polar can lower it here, and yet raise it at room temperature, by bringing the Curie point nearer. No such permittivity has a check against measurements. Of the checks against measurements that bear on such cells, r²SCAN+rVV10 passed 1 and missed 3, as the members' records say."], "members": [{"member": "(001)", "r²SCAN+rVV10": 13.5, "PBEsol": 11.8, "LDA": 10.4}, {"member": "(100)", "r²SCAN+rVV10": 15.3, "PBEsol": 13.0, "LDA": 16.9}, {"member": "(101)", "r²SCAN+rVV10": 14.1, "PBEsol": 11.8, "LDA": 15.9}, {"member": "(112)", "r²SCAN+rVV10": 17.6, "PBEsol": 16.2, "LDA": 19.9}], "agreement": {"margin": 0.4, "all methods": {"on_each_member's_sign": {"agree": 4, "disagree": 0}, "on_each_pair's_order": {"agree": 5, "disagree": 0, "too_close_to_tell": 1}}, "PBEsol against r²SCAN+rVV10": {"on_each_member's_sign": {"agree": 4, "disagree": 0}, "on_each_pair's_order": {"agree": 5, "disagree": 0, "too_close_to_tell": 1}, "mean_difference": -1.93, "mean_absolute_difference_as_percent_of_the_mean_size": 12.7, "mean_absolute_difference_in_changes_between_members_as_percent_of_their_mean_size": 24.4}, "LDA against r²SCAN+rVV10": {"on_each_member's_sign": {"agree": 4, "disagree": 0}, "on_each_pair's_order": {"agree": 6, "disagree": 0}, "mean_difference": 0.65, "mean_absolute_difference_as_percent_of_the_mean_size": 14.5, "mean_absolute_difference_in_changes_between_members_as_percent_of_their_mean_size": 121.5}}}, {"quantity": "the permittivity between fields of ±1 MV/cm normal to the film", "methods_and_checks": ["DFT in VASP at 0 K, in small ordered cells, from structures that the learned potential PET-MAD proposed. Each functional has its own relaxations. Of the checks against measurements that bear on such cells, r²SCAN+rVV10 passed none and missed 1, as the members' records say."], "members": [{"member": "(001)", "r²SCAN+rVV10": 39.3, "PBEsol": 48.7, "LDA": 28.1}, {"member": "(100)", "r²SCAN+rVV10": 45.7, "PBEsol": 47.9, "LDA": 41.4}, {"member": "(101)", "r²SCAN+rVV10": 44.1, "PBEsol": 46.5, "LDA": 39.8}, {"member": "(112)", "r²SCAN+rVV10": 48.7, "PBEsol": 53.8, "LDA": 43.2}], "agreement": {"margin": 1.3, "all methods": {"on_each_member's_sign": {"agree": 4, "disagree": 0}, "on_each_pair's_order": {"agree": 4, "disagree": 1, "too_close_to_tell": 1}}, "PBEsol against r²SCAN+rVV10": {"on_each_member's_sign": {"agree": 4, "disagree": 0}, "on_each_pair's_order": {"agree": 4, "disagree": 1, "too_close_to_tell": 1}, "mean_difference": 4.77, "mean_absolute_difference_as_percent_of_the_mean_size": 10.7, "mean_absolute_difference_in_changes_between_members_as_percent_of_their_mean_size": 81.5}, "LDA against r²SCAN+rVV10": {"on_each_member's_sign": {"agree": 4, "disagree": 0}, "on_each_pair's_order": {"agree": 6, "disagree": 0}, "mean_difference": -6.33, "mean_absolute_difference_as_percent_of_the_mean_size": 14.2, "mean_absolute_difference_in_changes_between_members_as_percent_of_their_mean_size": 73.5}}}, {"quantity": "the gap, in eV", "methods_and_checks": ["DFT in VASP at 0 K, in small ordered cells, from structures that the learned potential PET-MAD proposed. Each functional has its own relaxations, but for the hybrids and any G₀W₀, which are on the r²SCAN+rVV10 structures. Of the checks against measurements that bear on such cells, HSE06 passed 1 and missed none, as the members' records say."], "members": [{"member": "(001)", "r²SCAN+rVV10": 2.42, "PBEsol": 2.04, "LDA": 1.86, "HSE06": 3.57, "dielectric-dependent hybrid": 3.39}, {"member": "(100)", "r²SCAN+rVV10": 2.63, "PBEsol": 2.23, "LDA": 2.21, "HSE06": 3.75, "dielectric-dependent hybrid": 3.57, "G₀W₀": 3.97}, {"member": "(101)", "r²SCAN+rVV10": 2.6, "PBEsol": 2.2, "LDA": 2.18, "HSE06": 3.72, "dielectric-dependent hybrid": 3.54}, {"member": "(112)", "r²SCAN+rVV10": 2.5, "PBEsol": 2.11, "LDA": 2.08, "HSE06": 3.63, "dielectric-dependent hybrid": 3.43, "G₀W₀": 3.82}], "agreement": {"margin": 0.02, "all methods": {"on_each_member's_sign": {"agree": 4, "disagree": 0}, "on_each_pair's_order": {"agree": 6, "disagree": 0}}, "PBEsol against r²SCAN+rVV10": {"on_each_member's_sign": {"agree": 4, "disagree": 0}, "on_each_pair's_order": {"agree": 6, "disagree": 0}, "mean_difference": -0.392, "mean_absolute_difference_as_percent_of_the_mean_size": 15.5, "mean_absolute_difference_in_changes_between_members_as_percent_of_their_mean_size": 9.6}, "LDA against r²SCAN+rVV10": {"on_each_member's_sign": {"agree": 4, "disagree": 0}, "on_each_pair's_order": {"agree": 6, "disagree": 0}, "mean_difference": -0.455, "mean_absolute_difference_as_percent_of_the_mean_size": 17.9, "mean_absolute_difference_in_changes_between_members_as_percent_of_their_mean_size": 57.5}, "HSE06 against r²SCAN+rVV10": {"on_each_member's_sign": {"agree": 4, "disagree": 0}, "on_each_pair's_order": {"agree": 6, "disagree": 0}, "mean_difference": 1.13, "mean_absolute_difference_as_percent_of_the_mean_size": 44.5, "mean_absolute_difference_in_changes_between_members_as_percent_of_their_mean_size": 13.7}, "dielectric-dependent hybrid against r²SCAN+rVV10": {"on_each_member's_sign": {"agree": 4, "disagree": 0}, "on_each_pair's_order": {"agree": 6, "disagree": 0}, "mean_difference": 0.945, "mean_absolute_difference_as_percent_of_the_mean_size": 37.2, "mean_absolute_difference_in_changes_between_members_as_percent_of_their_mean_size": 16.4}, "G₀W₀ against r²SCAN+rVV10": {"on_each_member's_sign": {"agree": 2, "disagree": 0}, "on_each_pair's_order": {"agree": 1, "disagree": 0}, "mean_difference": 1.33, "mean_absolute_difference_as_percent_of_the_mean_size": 51.9, "mean_absolute_difference_in_changes_between_members_as_percent_of_their_mean_size": 15.4}}}]}